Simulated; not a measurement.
{"material": "amorphous SiO₂/largely crystalline HfO₂ with an oxide layer of 75% V and 25% Sn", "family": "dipole layers between amorphous silica and largely crystalline hafnia", "design": {"dopant": "Sn", "codopant": "V", "share": 75}, "added_cations_1e14_per_cm2": {"Sn": 1.81, "V": 5.44}, "method": "Learned potentials made this structure. NEP89 quenched the two films, and PET-MAD relaxed them, and then, with every mass set to 25 u, melted the middle of the stack at 5000 K, held it at 3200 K for 4.5 ps, cooled it to 1400 K in 9 ps and then to 100 K, and relaxed it. r²SCAN at 500 eV (PAW, Γ point, dipole correction) then relaxed it for up to 12 steps, towards 0.12 eV/Å. Atoms tagged 0 stayed where the potentials put them, and those tagged 2 moved as one body. The undoped stacks' and crystalline oxides' values were calculated beforehand in the DFT code, with the same PAW files. A threshold shift is the vacuum step of a blank, which is the same stack with a layer of HfO₂, less this stack's.", "check_against_measurements": "This method missed its check: for six elements, differences between mean shifts were 0.32 V off, where 0.25 was allowed and predicting no change gives 0.44. That supports a large change's direction, and not its size. The other quantities are unchecked. No measured shift was compared for Sn. No measured shift was compared for V.", "limits": "There is no silicon channel, gate metal or fixed charge, and the layer was put at the interface by hand. The potentials have no explicit long-range electrostatics. PET-MAD's energies favour large dipoles more than r²SCAN's do, so it probably exaggerates differences between layers. The slab's free faces can set its gap. The melt's height is fixed by an assumed volume for each oxide, which the added thickness mostly repeats.", "note": "This is one small glass. Its step scatters from glass to glass by 0.6 to 1.2 V, depending on the layer, so only the mean of many is a prediction. A state's shares are as the DFT code divides it among the atoms, and another division would give other shares.", "zero_of_the_shifts": "The blank only adds HfO₂ to HfO₂, which should shift nothing, yet its vacuum step lies 0.26 ± 0.05 V from that of the stack with no layer, for an unknown cause. So the zero of these shifts is unsure by about that much, and those from the blank were mostly more negative than the measured ones. This layer's mean shift is negative from the blank and positive from the stack with no layer, so the calculation doesn't show which way it moves a threshold.", "threshold_shift_of_all_cells_V": {"mean": -0.144, "standard_error": 0.078, "cells": 119, "mean_from_the_stack_with_no_layer": 0.134}, "r2SCAN": {"vacuum_step_hafnia_less_silica_eV": -1.193, "slab_gap_eV": 1.773, "highest_filled_state_shares": {"O": 0.96, "Si": 0.0, "Hf": 0.04, "V": 0.0, "Sn": 0.0}, "lowest_empty_state_shares": {"O": 0.26, "Si": 0.0, "Hf": 0.03, "V": 0.71, "Sn": 0.0}, "threshold_shift_V": 0.048, "largest_force_left_eV_per_angstrom": 0.114, "dopants": {"Sn": {"effective_coordination_number": 4.51, "oxygen_bond_angstrom": 1.996, "share_of_its_oxygens_on_Si": 0.38, "share_of_its_oxygens_on_Hf": 0.38}, "V": {"effective_coordination_number": 4.13, "oxygen_bond_angstrom": 1.735, "share_of_its_oxygens_on_Si": 0.09, "share_of_its_oxygens_on_Hf": 0.64}}, "Si_O_Si_bridges": 45, "oxygens_on_one_Si": 6, "O_O_bonds": 0}, "structure_from_the_learned_potentials": {"cell_angstrom": [10.5, 10.5, 30.0], "elements": "O O O O O O O O O Si O O Si Si O Si Si Si O O O O O O O Si O O O O O Si O O O O O O O O O O Si Si Si O Si O O O Si O O O Si Si O O Si Si Si O Si O Si Si O O Si O Si Si O Hf O O Hf Hf Hf O O Hf Hf O O O O Hf O O O O Hf Hf Hf Hf Hf O O O O Hf Hf O O O Hf O Hf O O O Hf Hf O O Hf O O Hf O Hf O O O Hf Hf O O O O O O Hf O O O O O O O O O O V O O O O O O Sn V V O O O V O O O O V O O O V Sn O O O", "tags": "011011101101010001010010001001110010000111001101111111010001000001001111211122121221111211221111112221122222122211212222221212211111221222121111111111111111111111111111111", "positions_angstrom": [[2.528, 2.356, 7.884], [2.463, 9.498, 13.684], [9.447, 0.554, 10.526], [9.384, 2.866, 5.611], [3.105, 3.424, 11.951], [0.813, 4.579, 11.696], [10.078, 0.758, 14.578], [5.701, 1.542, 8.269], [5.053, 2.073, 10.889], [2.085, 8.21, 9.911], [9.777, 0.232, 5.881], [1.384, 7.028, 10.85], [1.121, 2.605, 8.658], [10.024, 2.009, 13.512], [4.651, 5.591, 5.342], [5.046, 5.304, 8.496], [5.757, 1.38, 6.657], [9.961, 9.682, 9.857], [10.267, 6.33, 7.697], [8.78, 2.049, 12.492], [6.161, 8.542, 7.999], [0.676, 4.146, 8.502], [5.158, 9.43, 13.126], [8.3, 8.687, 6.33], [2.06, 7.514, 8.482], [2.782, 2.344, 6.266], [3.737, 1.084, 12.88], [6.246, 7.569, 5.556], [6.214, 5.723, 7.464], [9.188, 8.445, 10.555], [1.082, 9.498, 9.985], [0.151, 5.954, 11.165], [2.756, 3.814, 5.578], [6.211, 10.37, 6.182], [7.485, 2.254, 10.123], [10.495, 1.789, 7.817], [9.468, 9.701, 8.336], [2.093, 6.323, 6.172], [4.251, 1.66, 6.043], [3.656, 8.74, 9.881], [1.335, 2.355, 10.228], [6.067, 8.696, 10.633], [6.706, 8.83, 6.502], [8.045, 3.649, 6.198], [3.893, 10.26, 13.789], [2.614, 6.21, 16.71], [3.29, 5.213, 6.16], [7.619, 8.38, 12.694], [0.937, 2.132, 12.752], [4.9, 6.595, 9.438], [4.339, 2.433, 12.29], [5.6, 4.017, 9.3], [7.054, 0.263, 11.814], [9.685, 6.609, 12.304], [1.117, 7.121, 7.211], [8.171, 1.26, 11.216], [1.428, 1.684, 5.617], [7.371, 4.934, 5.37], [9.78, 4.975, 8.463], [1.545, 3.147, 11.638], [6.162, 5.963, 5.859], [6.855, 2.518, 6.221], [9.676, 9.382, 6.765], [8.59, 4.231, 7.638], [10.389, 1.69, 6.185], [5.184, 8.197, 9.392], [3.717, 4.89, 7.69], [0.492, 8.458, 6.519], [6.414, 9.297, 12.092], [9.582, 5.481, 9.991], [5.95, 2.469, 9.604], [9.122, 8.126, 12.152], [3.624, 9.108, 24.658], [2.466, 4.032, 17.345], [9.144, 2.812, 20.191], [0.106, 7.127, 17.274], [1.875, 2.707, 24.228], [1.876, 7.956, 24.226], [7.601, 5.93, 17.668], [7.127, 6.667, 24.595], [0.849, 4.742, 15.762], [3.624, 5.292, 23.128], [5.376, 7.955, 24.227], [0.13, 0.21, 20.988], [6.796, 4.161, 18.24], [2.195, 9.022, 16.589], [7.112, 5.617, 20.858], [0.129, 0.042, 23.127], [0.146, 7.868, 20.012], [0.196, 3.371, 17.573], [0.123, 3.858, 24.652], [5.374, 9.422, 22.839], [0.041, 3.967, 19.491], [1.874, 1.001, 20.454], [5.289, 5.103, 19.842], [6.466, 8.709, 18.119], [8.874, 0.952, 20.287], [2.502, 7.774, 18.82], [0.126, 6.668, 24.594], [3.627, 1.418, 24.601], [1.876, 4.171, 22.837], [3.361, 0.477, 17.147], [0.554, 8.944, 18.31], [8.878, 9.426, 22.835], [1.878, 1.445, 22.647], [8.879, 6.697, 22.64], [8.875, 2.705, 24.221], [0.126, 9.109, 24.652], [5.42, 0.838, 20.423], [7.123, 3.856, 24.648], [5.372, 1.443, 22.641], [7.127, 1.416, 24.592], [8.873, 6.65, 20.468], [1.853, 6.542, 20.35], [5.375, 6.694, 22.643], [5.524, 2.99, 20.105], [5.374, 2.706, 24.222], [8.875, 4.174, 22.833], [8.881, 1.446, 22.639], [0.125, 5.291, 23.126], [1.878, 6.693, 22.643], [7.126, 0.04, 23.126], [8.713, 4.99, 16.213], [3.626, 3.859, 24.654], [1.892, 10.457, 18.693], [7.124, 5.291, 23.126], [3.626, 0.041, 23.132], [0.116, 5.453, 21.009], [4.564, 1.27, 18.533], [1.652, 2.774, 19.819], [3.633, 5.636, 20.864], [3.618, 0.248, 21.029], [1.878, 9.42, 22.835], [8.877, 7.958, 24.223], [1.632, 5.224, 18.911], [3.625, 6.666, 24.598], [0.126, 1.417, 24.598], [5.373, 4.173, 22.832], [8.07, 7.67, 18.885], [7.126, 9.107, 24.652], [7.233, 0.306, 21.114], [5.611, 2.496, 16.424], [4.502, 9.055, 17.571], [5.739, 6.589, 18.472], [3.317, 7.902, 17.172], [9.108, 5.375, 18.93], [2.421, 2.114, 16.857], [0.89, 7.376, 14.66], [5.783, 9.532, 19.675], [3.573, 4.007, 15.458], [7.124, 1.53, 18.788], [8.921, 0.368, 16.62], [5.13, 3.581, 15.197], [9.679, 3.65, 16.111], [7.13, 7.377, 16.247], [10.317, 9.496, 16.32], [6.027, 5.009, 15.715], [0.995, 6.414, 16.034], [4.357, 7.47, 15.657], [9.545, 10.449, 18.565], [8.628, 2.304, 16.489], [5.29, 3.087, 13.488], [5.83, 6.73, 15.195], [9.822, 3.344, 14.407], [5.952, 6.699, 13.624], [10.099, 9.189, 12.846], [5.958, 2.652, 18.323], [0.664, 9.412, 14.442], [7.206, 10.039, 16.862], [4.181, 4.176, 18.302], [4.117, 0.196, 15.328]]}, "structure_after_r2SCAN": {"cell_angstrom": [10.5, 10.5, 30.0], "elements": "O O O O O O O O O Si O O Si Si O Si Si Si O O O O O O O Si O O O O O Si O O O O O O O O O O Si Si Si O Si O O O Si O O O Si Si O O Si Si Si O Si O Si Si O O Si O Si Si O Hf O O Hf Hf Hf O O Hf Hf O O O O Hf O O O O Hf Hf Hf Hf Hf O O O O Hf Hf O O O Hf O Hf O O O Hf Hf O O Hf O O Hf O Hf O O O Hf Hf O O O O O O Hf O O O O O O O O O O V O O O O O O Sn V V O O O V O O O O V O O O V Sn O O O", "tags": "011011101101010001010010001001110010000111001101111111010001000001001111211122121221111211221111112221122222122211212222221212211111221222121111111111111111111111111111111", "positions_angstrom": [[2.528, 2.356, 7.884], [2.542, 9.412, 13.635], [9.457, 0.532, 10.523], [9.384, 2.866, 5.611], [3.128, 3.369, 11.971], [0.84, 4.534, 11.692], [10.186, 0.662, 14.561], [5.701, 1.542, 8.269], [5.036, 2.026, 10.827], [2.099, 8.193, 9.915], [9.777, 0.232, 5.881], [1.4, 6.996, 10.846], [1.121, 2.605, 8.658], [10.088, 1.9, 13.483], [4.651, 5.591, 5.342], [5.046, 5.304, 8.496], [5.757, 1.38, 6.657], [9.976, 9.663, 9.852], [10.267, 6.33, 7.697], [8.799, 1.965, 12.52], [6.161, 8.542, 7.999], [0.676, 4.146, 8.502], [5.206, 9.342, 13.074], [8.3, 8.687, 6.33], [2.06, 7.514, 8.482], [2.782, 2.344, 6.266], [3.772, 0.998, 12.822], [6.246, 7.569, 5.556], [6.214, 5.723, 7.464], [9.225, 8.413, 10.551], [1.094, 9.48, 9.989], [0.178, 5.912, 11.162], [2.756, 3.814, 5.578], [6.211, 10.37, 6.182], [7.494, 2.259, 10.141], [10.495, 1.789, 7.817], [9.468, 9.701, 8.336], [2.093, 6.323, 6.172], [4.251, 1.66, 6.043], [3.672, 8.727, 9.881], [1.353, 2.332, 10.215], [6.114, 8.631, 10.61], [6.706, 8.83, 6.502], [8.045, 3.649, 6.198], [3.965, 10.182, 13.732], [2.844, 6.088, 16.605], [3.29, 5.213, 6.16], [7.67, 8.37, 12.681], [0.977, 2.036, 12.697], [4.891, 6.586, 9.441], [4.36, 2.355, 12.243], [5.616, 4.018, 9.298], [7.052, 0.234, 11.77], [9.705, 6.559, 12.3], [1.117, 7.121, 7.211], [8.18, 1.236, 11.21], [1.428, 1.684, 5.617], [7.371, 4.934, 5.37], [9.78, 4.975, 8.463], [1.571, 3.1, 11.629], [6.162, 5.963, 5.859], [6.855, 2.518, 6.221], [9.676, 9.382, 6.765], [8.59, 4.231, 7.638], [10.389, 1.69, 6.185], [5.195, 8.183, 9.383], [3.717, 4.89, 7.69], [0.492, 8.458, 6.519], [6.46, 9.251, 12.053], [9.594, 5.458, 9.998], [5.965, 2.469, 9.589], [9.164, 8.081, 12.144], [3.886, 8.948, 24.562], [2.698, 3.907, 17.285], [9.355, 2.695, 20.095], [0.339, 6.991, 17.184], [2.137, 2.548, 24.132], [2.138, 7.797, 24.13], [7.826, 5.806, 17.612], [7.389, 6.507, 24.498], [1.032, 4.628, 15.663], [3.886, 5.133, 23.032], [5.637, 7.796, 24.13], [0.385, 0.066, 20.9], [7.014, 4.029, 18.143], [2.362, 8.897, 16.501], [7.367, 5.465, 20.756], [0.391, -0.117, 23.031], [0.386, 7.733, 19.923], [0.41, 3.248, 17.491], [0.385, 3.698, 24.556], [5.636, 9.263, 22.742], [0.263, 3.833, 19.407], [2.12, 0.867, 20.372], [5.533, 4.958, 19.774], [6.654, 8.555, 18.014], [9.126, 0.834, 20.242], [2.735, 7.64, 18.723], [0.388, 6.509, 24.498], [3.888, 1.258, 24.504], [2.138, 4.012, 22.74], [3.545, 0.36, 17.098], [0.748, 8.815, 18.221], [9.14, 9.267, 22.738], [2.139, 1.285, 22.55], [9.14, 6.538, 22.544], [9.137, 2.546, 24.125], [0.388, 8.95, 24.556], [5.664, 0.71, 20.337], [7.384, 3.696, 24.551], [5.634, 1.284, 22.544], [7.388, 1.257, 24.495], [9.121, 6.53, 20.379], [2.098, 6.4, 20.258], [5.637, 6.535, 22.547], [5.772, 2.848, 20.026], [5.636, 2.546, 24.125], [9.137, 4.015, 22.737], [9.143, 1.287, 22.542], [0.387, 5.132, 23.03], [2.14, 6.534, 22.547], [7.388, -0.12, 23.029], [8.91, 4.906, 16.133], [3.887, 3.699, 24.558], [2.092, 10.318, 18.614], [7.386, 5.132, 23.03], [3.887, -0.119, 23.036], [0.366, 5.312, 20.917], [4.763, 1.166, 18.459], [1.87, 2.641, 19.751], [3.869, 5.483, 20.769], [3.864, 0.103, 20.936], [2.14, 9.261, 22.738], [9.139, 7.799, 24.126], [1.86, 5.096, 18.816], [3.887, 6.507, 24.502], [0.388, 1.257, 24.502], [5.635, 4.013, 22.736], [8.275, 7.55, 18.817], [7.388, 8.948, 24.555], [7.481, 0.14, 21.007], [5.809, 2.355, 16.341], [4.695, 8.945, 17.45], [5.951, 6.446, 18.408], [3.503, 7.786, 17.081], [9.359, 5.267, 18.843], [2.61, 1.993, 16.822], [1.041, 7.254, 14.555], [5.986, 9.423, 19.543], [3.727, 3.841, 15.377], [7.332, 1.398, 18.678], [9.086, 0.275, 16.572], [5.284, 3.427, 15.109], [9.861, 3.552, 16.06], [7.32, 7.212, 16.168], [10.455, 9.366, 16.27], [6.17, 4.858, 15.594], [1.214, 6.29, 15.926], [4.553, 7.364, 15.57], [9.742, 10.34, 18.495], [8.814, 2.208, 16.464], [5.389, 2.964, 13.396], [6.012, 6.586, 15.108], [9.945, 3.252, 14.36], [6.142, 6.572, 13.539], [10.146, 9.126, 12.856], [6.166, 2.521, 18.225], [0.77, 9.288, 14.407], [7.4, 9.886, 16.744], [4.411, 4.017, 18.236], [4.242, 0.112, 15.256]]}, "run_times": ["melt and quench of 2 cells with the learned potential PET-MAD, 64 runs (171 atoms): 2,137 to 6,844 s each on 4 vCPUs (AMD EPYC, Intel Xeon).", "r²SCAN relaxation, 128 runs (171 atoms): 112 to 1,856 s each on 16 vCPUs (AMD EPYC, Intel Xeon).", "HSE06 single point, 4 runs (171 atoms): 634 to 1,281 s each on 16 vCPUs (AMD EPYC, Intel Xeon)."]}